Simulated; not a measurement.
{"formula": "Cd(HSO4)2", "space_group": "P2_1/c", "property": "refractive index and optical absorption", "method": {"name": "r²SCAN+rVV10 by independent particles, moved to HSE06's gap, without excitons, local fields, phonons or spin–orbit coupling", "program": "dft", "known_error": "In our tests on 54 crystals with direct gaps over 1.2 eV, it missed the refractive index measured below the gap by 3% on average, while Abbe numbers were about a quarter too high, and absorption near the edge was often only half the measured."}, "notes": ["Local fields would lower the index and the absorption most for light polarised perpendicular to its layers. In our tests on four layered semiconductors, that index less the one within the layers was 0.2 to 0.6 too high, so a large birefringence may be half the real one, and a small one many times too small or of the wrong sign.", "The onsets share the error of HSE06's gap. In our tests on 19 crystals other than halides to which it gave over 6 eV, HSE06 missed the measured gap, mostly an edge of absorption, by 0.65 eV on average, and was usually too narrow.", "The remaining notes are on the crystal's structure and ground state.", "The gap in r²SCAN+rVV10 is typically 20 to 30% too narrow, by our tests."], "structure": {"cell": {"a": 5.3, "b": 12.783, "c": 8.598, "beta": 93.39}, "sites": [["Cd", "4e", 0.2066, 0.046, 0.2543], ["H", "4e", 0.0626, 0.2228, 0.8046], ["H", "4e", 0.4443, 0.7274, 0.4342], ["S", "4e", 0.2668, 0.6484, 0.0531], ["S", "4e", 0.2974, 0.0917, 0.8744], ["O", "4e", 0.0296, 0.6717, 0.1285], ["O", "4e", 0.1732, -0.0105, 0.8675], ["O", "4e", 0.1472, 0.1616, 0.7545], ["O", "4e", 0.2484, 0.5462, 0.9805], ["O", "4e", 0.2817, 0.7341, 0.9259], ["O", "4e", 0.2882, 0.1417, 0.0286], ["O", "4e", 0.4443, 0.5866, 0.6742], ["O", "4e", 0.49, 0.6606, 0.1589]], "relaxed_in": "r²SCAN+rVV10", "starting_structure": "a calculated one from the Materials Project"}, "values": {"refractive_index_at_long_wavelengths": 1.62, "electronic_permittivity": 2.64, "refractive_index_at_589_nm": 1.64, "refractive_index_at_589_nm_by_polarisation": {"along c": 1.62, "along b": 1.64, "along a": 1.64}, "birefringence_at_long_wavelengths": 0.022, "birefringence_at_589_nm": 0.023, "abbe_number": 79, "onset_of_direct_absorption_at_1_per_μm_eV": 7.23, "onset_above_band_gap_eV": 0.77, "onset_of_direct_absorption_at_10_per_μm_eV": 7.8, "direct_absorption_at_589_nm_per_μm": 0, "efficiency_of_an_ideal_solar_cell_0.5_μm_thick_by_direct_absorption_percent": 0.0}, "ground_state": {"method": "r²SCAN+rVV10", "program": "dft", "energy_above_hull_meV_per_atom": 0, "magnetic_order": "none"}, "notes_on_the_results": {"notes": ["Every transition is moved up by 1.33 eV, which makes the least direct gap 6.47 eV, as in HSE06. That is also its band gap.", "The transition across r²SCAN+rVV10's least direct gap, at Γ, is forbidden or nearly so: its Kane energy 2|p|²/m is under 0.01 eV. The first transition at that point whose mean Kane energy is 1 eV or more lies 1.64 eV higher.", "Direct absorption that is under 1 per μm, but can still matter in a thick piece, begins at the least direct gap of 6.47 eV.", "Some polarisation reaches 1 per μm at 7.18 eV, and at 7.37 eV all of them do, a spread of 0.19 eV. The first polarisation lies at 17° from a and the last along b, 90° apart.", "Up to 13 eV, the mean ε₂, smoothed by 0.1 eV, has peaks of 0.88 at 8.8 eV and 4.1 at 11.5 eV."]}, "run_times": {"this_property": ["HSE06 single point with band energies (52 atoms, 12 k-points, bands at 6 k-points): 40 s on 16 vCPUs (AMD EPYC).", "r²SCAN+rVV10 single point with independent-particle optics (52 atoms, 36 k-points, 18-point k-mesh for the optics, 299 bands, k·p interpolation between the k-points): 49 s on 16 vCPUs (AMD EPYC).", "r²SCAN+rVV10 single point with independent-particle optics (52 atoms, 36 k-points, 1 k-point for the optics, 89 empty bands): 37 s on 16 vCPUs (AMD EPYC).", "Together these used 34 vCPU-minutes."]}}